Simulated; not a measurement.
{"formula": "PbAcPuO6", "space_group": "P-31c", "property": "Bader charges", "method": {"name": "r²SCAN+U (U = 1 eV on Pu), with Bader's analysis of the density", "program": "our DFT code", "known_error": "In our tests on over 100 crystals, our DFT code's and VASP's mean charges of an element differed by 0.01 e in the median, and by about 0.3 e at most, in perchlorates, where our DFT code's match a calculation with all the electrons."}, "notes": ["A Bader charge is not an oxidation state: in a salt it's usually smaller, and in an alloy it also counts how the atoms share the space.", "Our own script averages the atoms' charges, and gives any maximum of the density on a bond between two like atoms of a non-metal or metalloid to those atoms.", "The values leave out spin–orbit coupling.", "The remaining notes are on the crystal's structure and ground state.", "With spin–orbit coupling a gap in r²SCAN+U is usually too narrow, so it needn't be nearer the real one than the gap without.", "r²SCAN+U can choose the wrong magnetic order, or give one to a crystal that really has none."], "caution": "The crystal's structure or ground state is in some doubt; see the notes after the results.", "values": {"mean_charges_e": {"Pb": 1.48, "Ac": 2.34, "Pu": 2.72, "O": -1.09}, "mean_basin_volumes_Å3": {"Pb": 23.3, "Ac": 23.1, "Pu": 13.2, "O": 15.1}}, "structure": {"cell": {"a": 6.228, "c": 8.956}, "sites": [["Pb", "2b", 0, 0, 0], ["Ac", "2c", "1/3", "2/3", 0.25], ["Pu", "2d", "2/3", "1/3", 0.25], ["O", "12i", 0.0603, 0.3943, 0.6309]], "relaxed_in": "r²SCAN+U (U = 1 eV on Pu)", "starting_structure": "a calculated one from the Alexandria database"}, "ground_state": {"method": "r²SCAN+U", "program": "our DFT code", "energy_above_hull_meV_per_atom": 220, "magnetic_order": "antiferromagnetic"}, "notes_on_the_results": {"notes": ["The remaining notes are on the crystal's structure and ground state.", "The ground state's moments on plutonium are the spins alone, without the orbital moments that spin–orbit coupling brings. The real moments on plutonium, and their order, may be quite different, or they may vanish.", "The ground state's band edges weren't searched for again with spin–orbit coupling, so its gap with that may be too wide."]}, "run_times": {"this_property": ["Our DFT code, r²SCAN+U single point with Bader charges (36 atoms, 90 k-points, spin-polarised): 55 s on 16 vCPUs (AMD EPYC)."]}}